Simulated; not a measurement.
{"formula": "Rb2Sr2NpS6", "space_group": "C2/m", "property": "relaxed structure and formation energy", "method": {"name": "r²SCAN+rVV10", "program": "dft", "known_error": "On compounds of Pa to Cm in our tests, with or without rVV10, it missed over 50 measured formation enthalpies by 0.07 to 0.08 eV per atom and 147 volumes by 2.2% on average."}, "notes": ["A learned potential took the relaxation's first steps, and DFT finished it. No distortion of lower symmetry was looked for, except any that an order of spins or orbitals brings, so the crystal may be unstable against one.", "The values with spin–orbit coupling rest on a further run, with no atom moved and the spins started along c. All the others leave it out. With Pa to Cm we haven't tested the coupling's effect on the formation energy against measurement, and it can differ much between functionals and between programs.", "The hull is built from a list of measured and predicted phases of these elements, in the same method. Most of those were relaxed by a learned potential and then loosely by DFT, which in a few left the potential's cell as it was.", "In our tests the cohesive energies of Th to Cm missed by up to 1 eV per atom.", "A label such as S1 counts that element's sites, in the structure's order.", "The formation energy is relative to bcc Rb, fcc Sr (ferromagnetic in r²SCAN+rVV10, unlike the real metal; the moments lower that metal by about 8 meV per Sr atom), α-Np and orthorhombic S₈.", "Our list of phases has no other structure of this formula, so none was compared.", "A partly filled 5f shell has several states in r²SCAN, and a calculation can end in one that is up to 0.1 eV per atom above the lowest, with another gap and another ranking of the magnetic orders.", "The moments on neptunium are the spins alone, without the orbital moment, which opposes the spin and is usually as large or larger. The real moments on neptunium, and their order, may be quite different, or they may vanish.", "Neptunium has no stable isotope, so this crystal is radioactive.", "r²SCAN+rVV10 can choose the wrong magnetic order, or give one to a crystal that really has none."], "structure": {"cell": {"a": 7.317, "b": 12.346, "c": 8.027, "beta": 108.35}, "sites": [["Rb", "4g", 0, 0.1771, 0], ["Sr", "4h", 0, 0.3357, 0.5], ["Np", "2c", 0, 0, 0.5], ["S", "4i", 0.2185, 0, 0.3061], ["S", "8j", 0.2126, 0.1469, 0.6933]], "relaxed_in": "r²SCAN+rVV10", "before_relaxation": {"source": "a calculated one from the Alexandria database", "space_group": "C2/m", "cell": {"a": 7.396, "b": 12.454, "c": 8.163, "beta": 107.9}, "sites": [["Rb", "4g", 0, 0.1737, 0], ["Sr", "4h", 0, 0.3354, 0.5], ["Np", "2c", 0, 0, 0.5], ["S", "4i", 0.22, 0, 0.3103], ["S", "8j", 0.2091, 0.1466, 0.6895]]}}, "values": {"formation_energy_eV_per_atom": -1.763, "energy_above_hull_meV_per_atom": 99, "cohesive_energy_eV_per_atom": 4.39, "band_gap_eV": 1.28, "gap_is_direct": true, "least_direct_gap_eV": 1.28, "density_g_per_cm3": 3.74, "volume_Å3_per_atom": 31.29, "magnetic_order": "antiferromagnetic", "kind_of_order_is_decided_in_this_method": true, "net_moment_μB_per_formula_unit": 0.0, "formation_energy_with_spin_orbit_eV_per_atom": -1.779, "band_gap_with_spin_orbit_eV": 1.22, "dimensions_of_bonding": 3, "is_polar": false, "nearest_neighbours_Å": {"Np–S": 2.56, "Sr–S": 2.96, "Rb–S": 3.3}, "neighbours": {"Rb": "6 S (2 at 3.30, 2 at 3.32 and 2 at 3.46 Å)", "Sr": "6 S (4 at 2.96 and 2 at 2.99 Å) [SrS₆ octahedron, angles 75 to 99°]", "Np": "6 S (2 at 2.56 and 4 at 2.57 Å) [NpS₆ octahedron]", "S1": "1 Np at 2.56 Å, 2 Sr at 2.96 Å and 2 Rb at 3.30 Å", "S2": "1 Np at 2.57 Å, 2 Sr at 2.96 and 2.99 Å and 2 Rb at 3.32 and 3.46 Å"}, "lowest_mixture_of_other_formulas": [{"formula": "Rb2NpS3", "space_group": "C2/m", "share_of_atoms": 0.4, "formation_energy_eV_per_atom": -1.73, "structure_is_from": "Alexandria"}, {"formula": "SrS", "space_group": "Fm-3m", "share_of_atoms": 0.364, "formation_energy_eV_per_atom": -2.489, "structure_is_from": "the Materials Project"}, {"formula": "Rb2S5", "space_group": "P2_12_12_1", "share_of_atoms": 0.127, "formation_energy_eV_per_atom": -0.74, "structure_is_from": "the Materials Project"}, {"formula": "RbNp2S6", "space_group": "Immm", "share_of_atoms": 0.109, "formation_energy_eV_per_atom": -1.56, "structure_is_from": "OQMD"}], "energy_above_that_mixture_meV_per_atom": 99}, "notes_on_the_results": {"notes": ["Through its 6 S, Sr shares edges with 3 Sr and 3 Np. Through its 6 S, Np shares edges with 6 Sr. That count leaves out Rb.", "The spins lie 7.2 Å or more apart and hardly couple, so they would be paramagnetic at all but the lowest temperatures.", "Its gap is called direct or indirect in the zone of the magnetic cell, which is twice as large as the crystal's primitive cell and folds its bands. r²SCAN puts the filled 5f levels of neptunium too high and the empty ones too low, so the real gap may be much wider than r²SCAN's."]}, "run_times": {"relaxation_and_ground_state": ["The learned potential PET-OMat, first guess at the structure, which DFT may not use (11 atoms): 5 s on 4 vCPUs (AMD EPYC).", "r²SCAN+rVV10 single point, 7 runs (11 atoms): from 25 s (30 k-points, light settings) to 75 s (36 k-points, spin-polarised, light settings) on 4 vCPUs (Intel Xeon), summing to 6.0 min.", "r²SCAN+rVV10 single point, 14 runs (spin-polarised): from 9 s (22 atoms, 18 k-points, light settings) to 56 s (22 atoms, 21 k-points, light settings) on 16 vCPUs, summing to 7.9 min.", "r²SCAN+rVV10 relaxation (11 atoms, 30 k-points, spin-polarised, 7 steps): 98 s on 16 vCPUs (Intel Xeon).", "r²SCAN+rVV10 single point with band energies, 3 runs (22 atoms, spin-polarised): from 88 s (12 k-points, bands at 12 k-points) to 2.6 min (64 k-points, bands at 33 k-points) on 16 vCPUs, summing to 5.9 min.", "r²SCAN+rVV10+SOC single point with band energies (22 atoms, 12 k-points, bands at 12 k-points): 2.2 min on 16 vCPUs (AMD EPYC).", "Together these used 5.1 vCPU-hours."]}}